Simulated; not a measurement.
{"formula": "Ba5Sr2Au2", "space_group": "P-3m1", "property": "orbital make-up of the electronic states", "method": {"name": "r²SCAN, with Löwdin's projections of the states", "program": "our DFT code", "known_error": "In our tests on 61 crystals, our DFT code and VASP agreed within 0.05 eV on a centre and 1 point on a share nine times in ten, but another choice of orbitals often changes a share by 10 to 60% of itself, and typically moves a centre by 0.1 eV, or by 0.3 for an early metal's d and 0.7 for a metal's p."}, "notes": ["Our DFT code projects the states on free atoms' orbitals, made orthogonal by Löwdin's method, and our own script averages over energy, so counts and shares are approximate.", "Densities of states are of both spins, and are converged to about 5%, except beside narrow peaks and in dips. Those at the Fermi level are averaged over about 0.1 eV, so beside a steep edge they take in its tail.", "The rest of the states lies in shells that aren't named, such as most elements' outer s, or in no orbital, as between the atoms. Most metals' empty p shells aren't projected on, so their neighbours' counts and shares take in part of that weight.", "The empty d shells of Ba and Sr are projected on for the shares, and not for the counts.", "The d shells of Ba and Sr are wide enough to take in part of the neighbours' states, so their weight at the Fermi level can be too high.", "The values leave out spin–orbit coupling."], "caution": "Some of these results are doubtful; see the notes after them.", "structure": {"cell": {"a": 4.613, "c": 25.999}, "sites": [["Ba", "1a", 0, 0, 0], ["Ba", "2d", "1/3", "2/3", 0.1481], ["Ba", "2d", "1/3", "2/3", 0.5714], ["Sr", "2c", 0, 0, 0.2913], ["Au", "2d", "1/3", "2/3", 0.9234]], "relaxed_in": "r²SCAN", "starting_structure": "a calculated one from the Alexandria database"}, "values": {"states_at_the_fermi_level_per_eV_per_atom": 0.97, "mean_states_per_eV_per_atom_in_ranges_from_the_fermi_level": {"−1.5 to 0 eV": 0.72, "−0.3 to 0 eV": 0.86, "0 to 0.3 eV": 0.84, "0 to 1.5 eV": 1.54}, "shares_at_the_fermi_level_percent": {"Ba 5d": 64, "Sr 4d": 15, "the rest": 21}, "states_at_the_fermi_level_per_eV_per_atom_of_its_element": {"Ba 5d": 1.12, "Sr 4d": 0.65, "Au 5d": 0.019}, "filled_shells": null}, "ground_state": {"method": "r²SCAN", "program": "our DFT code", "energy_above_hull_meV_per_atom": 49, "magnetic_order": "antiferromagnetic"}, "notes_on_the_results": {"notes": ["Within 1.5 eV of the Fermi level the density of states, per eV and atom and averaged over about 0.1 eV, is highest (2.04) at +1.15 eV. Within 1.5 eV of the Fermi level it is lowest (0.33) at the lower end of that range.", "A run for this analysis departs from the ground state's: a moment differs by 0.17 μB. So one of the two isn't converged, or they are in different states. For that reason its figures, which follow, don't count as the crystal's values. Filled states per atom, of the shells that this analysis covers, with their centre, and in brackets their mean energies around the 10% and the 90% mark: Ba 5p, 6.0 electrons at −14.53 eV (−14.75 to −14.25); Au 5d, 9.9 electrons at −4.84 eV (−5.00 to −4.70). Energies are from the Fermi level, and states are counted down to −12 eV, or −17 for Ba 5p. A shell may have gaps between its marks, and a little weight in a distant band can pull either one far out.", "The remaining notes are on the crystal's structure and ground state.", "Only some starts reach its moments, and DFT often gives such a metal moments that the real one lacks, so this one's may not be real."]}, "run_times": {"this_property": ["Our DFT code, r²SCAN single point with density of states, 2 runs (18 atoms, 243 k-points, 867-point k-mesh for the density of states, spin-polarised): 31 to 32 min each on 16 vCPUs (Intel Xeon).", "Our DFT code, r²SCAN single point with density of states, 3 runs (18 atoms, 588 k-points, 867-point k-mesh for the density of states, spin-polarised): 12 to 19 min each on 32 vCPUs, summing to 44 min.", "Our DFT code, r²SCAN single point with density of states, with its SCF unconverged (18 atoms, 588 k-points, 867-point k-mesh for the density of states, spin-polarised): 11 min on 16 vCPUs (Intel Xeon).", "Together these used 43 vCPU-hours.", "Of these, the runs added for the analysis of the Fermi level (methods run: r²SCAN) used 15 vCPU-hours.", "Of these, the runs added for the analysis of the shells (methods run: r²SCAN) used 28 vCPU-hours.", "A calculation may also rest on runs that weren't added for it."]}}